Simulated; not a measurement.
{"material": "amorphous SiO₂/largely crystalline HfO₂ with an oxide layer of 50% Be and 50% Ce", "family": "dipole layers between amorphous silica and largely crystalline hafnia", "design": {"dopant": "Be", "codopant": "Ce", "share": 50}, "added_cations_1e14_per_cm2": {"Be": 3.63, "Ce": 3.63}, "method": "Learned potentials made this structure. NEP89 quenched the two films, and PET-MAD relaxed them, and then, with every mass set to 25 u, melted the middle of the stack at 5000 K, held it at 3200 K for 4.5 ps, cooled it to 1400 K in 9 ps and then to 100 K, and relaxed it. r²SCAN at 500 eV (PAW, Γ point, dipole correction) then relaxed it for up to 12 steps, towards 0.12 eV/Å. Atoms tagged 0 stayed where the potentials put them, and those tagged 2 moved as one body. The undoped stacks' and crystalline oxides' values were calculated beforehand in the DFT code, with the same PAW files. A threshold shift is the vacuum step of a blank, which is the same stack with a layer of HfO₂, less this stack's.", "check_against_measurements": "This method missed its check: for six elements, differences between mean shifts were 0.32 V off, where 0.25 was allowed and predicting no change gives 0.44. That supports a large change's direction, and not its size. The other quantities are unchecked. No measured shift was compared for Be. No measured shift was compared for Ce.", "limits": "There is no silicon channel, gate metal or fixed charge, and the layer was put at the interface by hand. The potentials have no explicit long-range electrostatics. PET-MAD's energies favour large dipoles more than r²SCAN's do, so it probably exaggerates differences between layers. The slab's free faces can set its gap. The melt's height is fixed by an assumed volume for each oxide, which the added thickness mostly repeats.", "note": "This is one small glass. Its step scatters from glass to glass by 0.6 to 1.2 V, depending on the layer, so only the mean of many is a prediction. A state's shares are as the DFT code divides it among the atoms, and another division would give other shares.", "zero_of_the_shifts": "The blank only adds HfO₂ to HfO₂, which should shift nothing, yet its vacuum step lies 0.26 ± 0.05 V from that of the stack with no layer, for an unknown cause. So the zero of these shifts is unsure by about that much, and those from the blank were mostly more negative than the measured ones.", "threshold_shift_of_all_cells_V": {"mean": -0.338, "standard_error": 0.061, "cells": 125, "mean_from_the_stack_with_no_layer": -0.088}, "left_out_of_the_mean_because": "the gap was under 0.2 eV", "r2SCAN": {"vacuum_step_hafnia_less_silica_eV": -0.107, "slab_gap_eV": 0.13, "highest_filled_state_shares": {"O": 0.95, "Si": 0.0, "Hf": 0.05, "Ce": 0.0, "Be": 0.0}, "lowest_empty_state_shares": {"O": 0.04, "Si": 0.0, "Hf": 0.0, "Ce": 0.96, "Be": 0.0}, "threshold_shift_V": -1.516, "largest_force_left_eV_per_angstrom": 0.058, "dopants": {"Be": {"effective_coordination_number": 3.11, "oxygen_bond_angstrom": 1.584, "share_of_its_oxygens_on_Si": 0.22, "share_of_its_oxygens_on_Hf": 0.56}, "Ce": {"effective_coordination_number": 5.2, "oxygen_bond_angstrom": 2.247, "share_of_its_oxygens_on_Si": 0.43, "share_of_its_oxygens_on_Hf": 0.57}}, "Si_O_Si_bridges": 39, "oxygens_on_one_Si": 18, "O_O_bonds": 0}, "structure_from_the_learned_potentials": {"cell_angstrom": [10.5, 10.5, 28.0], "elements": "O Si O Si O O O Si Si Si Si O O O O O O O Si O O O O O O O O Si Si O O O Si Si Si Si O O O O O Si O Si Si O O Si O O O Si Si Si O O Si O O O O O O O O O O Si Si O O Si O O O O Hf O Hf O Hf O O O O O O O Hf O O O O Hf O Hf Hf Hf Hf Hf O O O O O O O O Hf Hf O O O O O O O O Hf Hf O O Hf O Hf O O Hf O Hf O Hf O O Hf O Hf O Hf Hf O Hf O O Ce Ce Ce Be Be O O O O O O O O Be O O O O Be Ce", "tags": "11100011011101111000110011011101001011001111000111100000000100000100000112211211111112122112122122112222121111211122211212222222211211212212112211111111111111111111", "positions_angstrom": [[5.545, 1.819, 12.982], [1.57, 0.05, 18.379], [6.231, 2.946, 8.98], [8.991, 2.382, 6.108], [5.299, 9.043, 7.007], [9.316, 6.219, 5.022], [0.34, 0.417, 17.316], [0.365, 3.576, 12.738], [4.609, 7.704, 7.59], [3.846, 6.458, 13.138], [5.9, 4.313, 9.801], [1.187, 9.054, 12.093], [9.418, 9.768, 7.369], [9.46, 2.917, 12.257], [7.077, 5.412, 9.516], [3.892, 4.917, 13.645], [4.651, 6.697, 11.732], [3.86, 3.095, 7.895], [1.38, 1.75, 6.467], [6.755, 5.609, 5.014], [10.074, 7.866, 14.735], [4.585, 7.658, 9.185], [10.026, 8.776, 5.021], [5.055, 3.831, 5.755], [5.903, 3.86, 11.359], [7.92, 1.287, 10.173], [8.08, 2.36, 7.462], [4.846, 7.99, 10.741], [0.699, 5.371, 10.151], [1.28, 6.854, 10.521], [10.437, 7.407, 7.219], [8.337, 2.542, 14.787], [5.292, 5.45, 5.688], [2.692, 6.386, 6.039], [2.765, 1.078, 9.205], [8.342, 5.941, 8.647], [6.324, 8.623, 10.9], [9.756, 5.525, 9.397], [0.071, 2.704, 6.38], [8.96, 0.892, 5.403], [1.817, 4.478, 9.375], [2.444, 9.934, 11.547], [7.675, 8.089, 13.482], [1.045, 7.437, 12.037], [9.948, 10.167, 5.871], [8.339, 5.241, 7.207], [8.464, 3.611, 5.189], [7.279, 1.731, 8.735], [2.949, 0.453, 12.697], [1.91, 0.101, 10.179], [3.426, 2.144, 10.255], [4.161, 2.634, 6.373], [5.199, 0.071, 7.522], [8.218, 5.172, 5.588], [0.951, 0.298, 5.868], [2.693, 2.35, 5.701], [10.4, 7.28, 5.588], [2.547, 5.174, 7.132], [3.906, 0.121, 8.5], [9.922, 8.894, 9.716], [8.208, 7.57, 8.488], [5.4, 6.366, 7.055], [3.919, 6.022, 5.004], [6.625, 0.3, 8.229], [1.715, 1.569, 8.03], [4.428, 4.933, 9.384], [4.995, 1.237, 6.396], [9.597, 8.398, 8.219], [3.162, 4.442, 8.46], [3.12, 7.67, 6.933], [1.366, 6.71, 5.187], [9.032, 7.171, 13.755], [10.237, 4.868, 17.01], [1.854, 9.729, 22.991], [1.855, 6.231, 22.996], [2.296, 4.277, 17.192], [9.341, 4.415, 18.858], [1.852, 2.729, 22.992], [0.156, 9.452, 15.774], [3.288, 2.525, 14.946], [4.28, 0.926, 18.856], [0.234, 7.992, 17.31], [8.029, 2.802, 19.152], [7.798, 4.402, 17.127], [2.882, 9.557, 18.276], [4.259, 4.481, 20.982], [2.4, 1.425, 18.576], [9.508, 4.487, 20.981], [3.004, 7.98, 22.567], [5.387, 2.585, 19.276], [8.118, 6.114, 19.032], [9.512, 7.979, 20.982], [7.781, 7.716, 17.156], [3.001, 0.98, 22.564], [6.78, 0.982, 21.178], [6.588, 2.75, 17.686], [0.418, 9.729, 21.462], [5.669, 6.231, 21.466], [6.577, 6.128, 17.65], [9.281, 7.806, 18.745], [9.505, 0.986, 20.979], [1.534, 4.481, 21.177], [9.545, 9.733, 22.93], [9.543, 2.734, 22.932], [5.337, 4.447, 16.804], [9.547, 6.231, 22.938], [6.292, 9.5, 14.862], [0.155, 6.137, 19.258], [4.137, 7.948, 18.874], [1.459, 6.069, 17.461], [6.784, 4.482, 21.176], [2.277, 6.898, 12.976], [2.013, 9.828, 15.272], [3.722, 9.019, 11.232], [4.255, 0.981, 20.982], [7.106, 6.231, 22.995], [4.296, 9.732, 22.94], [2.707, 6.701, 18.782], [3.589, 4.341, 15.8], [8.25, 0.982, 22.564], [7.994, 1.279, 17.257], [4.296, 6.228, 22.935], [8.255, 7.98, 22.566], [1.539, 7.98, 21.176], [3.001, 4.479, 22.566], [7.102, 2.733, 22.993], [6.786, 7.98, 21.178], [5.665, 2.732, 21.466], [7.105, 9.73, 22.992], [9.323, 1.101, 18.856], [5.529, 6.449, 19.272], [5.667, 9.73, 21.467], [5.076, 7.656, 16.974], [8.427, 9.68, 18.758], [0.416, 2.731, 21.463], [2.942, 6.395, 15.913], [8.253, 4.482, 22.565], [1.53, 0.98, 21.175], [9.16, 4.295, 15.395], [0.418, 6.232, 21.466], [5.393, 9.712, 19.234], [2.029, 1.107, 14.37], [4.261, 7.986, 20.985], [4.292, 2.73, 22.934], [6.886, 9.806, 16.989], [7.493, 2.315, 12.421], [8.232, 9.508, 10.937], [7.713, 9.733, 14.108], [6.136, 8.192, 14.117], [8.024, 0.122, 12.779], [0.609, 4.707, 11.611], [4.754, 7.375, 14.242], [5.391, 1.108, 17.157], [8.44, 5.76, 14.299], [1.623, 2.571, 12.741], [0.264, 4.185, 14.231], [0.474, 9.938, 19.432], [4.153, 7.312, 15.756], [0.094, 1.02, 14.682], [8.669, 10.17, 15.329], [0.036, 2.731, 19.28], [9.942, 7.129, 12.363], [9.106, 1.185, 14.997], [3.903, 2.836, 12.252]]}, "structure_after_r2SCAN": {"cell_angstrom": [10.5, 10.5, 28.0], "elements": "O Si O Si O O O Si Si Si Si O O O O O O O Si O O O O O O O O Si Si O O O Si Si Si Si O O O O O Si O Si Si O O Si O O O Si Si Si O O Si O O O O O O O O O O Si Si O O Si O O O O Hf O Hf O Hf O O O O O O O Hf O O O O Hf O Hf Hf Hf Hf Hf O O O O O O O O Hf Hf O O O O O O O O Hf Hf O O Hf O Hf O O Hf O Hf O Hf O O Hf O Hf O Hf Hf O Hf O O Ce Ce Ce Be Be O O O O O O O O Be O O O O Be Ce", "tags": "11100011011101111000110011011101001011001111000111100000000100000100000112211211111112122112122122112222121111211122211212222222211211212212112211111111111111111111", "positions_angstrom": [[5.471, 1.852, 12.939], [1.414, 0.154, 18.172], [6.252, 2.926, 9.038], [8.991, 2.382, 6.108], [5.299, 9.043, 7.007], [9.316, 6.219, 5.022], [0.19, 0.496, 17.093], [0.261, 3.596, 12.631], [4.609, 7.704, 7.59], [3.715, 6.48, 13.035], [5.893, 4.319, 9.81], [1.101, 9.089, 12.037], [9.418, 9.768, 7.369], [9.368, 2.983, 12.07], [7.081, 5.408, 9.521], [3.765, 4.936, 13.526], [4.544, 6.689, 11.642], [3.86, 3.095, 7.895], [1.38, 1.75, 6.467], [6.755, 5.609, 5.014], [9.943, 7.871, 14.566], [4.526, 7.665, 9.172], [10.026, 8.776, 5.021], [5.055, 3.831, 5.755], [5.851, 3.904, 11.373], [7.962, 1.235, 10.137], [8.08, 2.36, 7.462], [4.774, 8.012, 10.715], [0.691, 5.394, 10.108], [1.227, 6.905, 10.419], [10.437, 7.407, 7.219], [8.2, 2.575, 14.603], [5.292, 5.45, 5.688], [2.692, 6.386, 6.039], [2.759, 1.077, 9.193], [8.342, 5.941, 8.647], [6.255, 8.643, 10.855], [9.751, 5.506, 9.359], [0.071, 2.704, 6.38], [8.96, 0.892, 5.403], [1.822, 4.483, 9.378], [2.38, 9.957, 11.521], [7.543, 8.112, 13.339], [0.938, 7.478, 11.93], [9.948, 10.167, 5.871], [8.339, 5.241, 7.207], [8.464, 3.611, 5.189], [7.292, 1.721, 8.731], [2.854, 0.494, 12.66], [1.874, 0.107, 10.14], [3.4, 2.15, 10.237], [4.161, 2.634, 6.373], [5.199, 0.071, 7.522], [8.218, 5.172, 5.588], [0.951, 0.298, 5.868], [2.693, 2.35, 5.701], [10.4, 7.28, 5.588], [2.547, 5.174, 7.132], [3.906, 0.121, 8.5], [9.892, 8.922, 9.712], [8.208, 7.57, 8.488], [5.4, 6.366, 7.055], [3.919, 6.022, 5.004], [6.625, 0.3, 8.229], [1.715, 1.569, 8.03], [4.438, 4.937, 9.357], [4.995, 1.237, 6.396], [9.597, 8.398, 8.219], [3.162, 4.442, 8.46], [3.12, 7.67, 6.933], [1.366, 6.71, 5.187], [8.898, 7.194, 13.582], [10.083, 4.941, 16.824], [1.698, 9.817, 22.784], [1.7, 6.319, 22.788], [2.128, 4.344, 17.06], [9.178, 4.48, 18.678], [1.697, 2.816, 22.784], [-0.004, 9.471, 15.617], [3.156, 2.587, 14.789], [4.116, 1.013, 18.667], [0.068, 8.062, 17.142], [7.864, 2.877, 18.946], [7.636, 4.473, 16.908], [2.72, 9.653, 18.112], [4.104, 4.569, 20.774], [2.247, 1.532, 18.324], [9.353, 4.575, 20.773], [2.849, 8.068, 22.36], [5.231, 2.663, 19.064], [7.943, 6.176, 18.841], [9.357, 8.067, 20.775], [7.619, 7.785, 16.972], [2.846, 1.067, 22.357], [6.624, 1.07, 20.971], [6.432, 2.816, 17.488], [0.263, 9.817, 21.255], [5.514, 6.319, 21.259], [6.412, 6.202, 17.473], [9.098, 7.867, 18.573], [9.35, 1.074, 20.772], [1.378, 4.569, 20.97], [9.39, 9.821, 22.723], [9.388, 2.822, 22.724], [5.176, 4.511, 16.636], [9.391, 6.319, 22.73], [6.124, 9.539, 14.689], [-0.017, 6.216, 19.054], [3.972, 8.032, 18.695], [1.295, 6.142, 17.308], [6.628, 4.57, 20.968], [2.147, 6.911, 12.878], [1.865, 9.849, 15.14], [3.669, 9.045, 11.235], [4.1, 1.068, 20.774], [6.951, 6.318, 22.787], [4.141, 9.82, 22.732], [2.534, 6.802, 18.614], [3.423, 4.406, 15.688], [8.095, 1.069, 22.356], [7.861, 1.352, 17.037], [4.141, 6.316, 22.728], [8.1, 8.068, 22.358], [1.383, 8.068, 20.968], [2.846, 4.566, 22.358], [6.947, 2.821, 22.785], [6.631, 8.067, 20.97], [5.51, 2.82, 21.258], [6.949, 9.818, 22.785], [9.172, 1.182, 18.661], [5.362, 6.536, 19.075], [5.511, 9.818, 21.259], [4.917, 7.733, 16.798], [8.261, 9.756, 18.556], [0.261, 2.819, 21.255], [2.78, 6.453, 15.747], [8.098, 4.569, 22.358], [1.375, 1.068, 20.968], [9.006, 4.344, 15.251], [0.263, 6.32, 21.258], [5.251, 9.795, 19.0], [1.864, 1.148, 14.291], [4.106, 8.074, 20.777], [4.137, 2.818, 22.727], [6.703, 9.875, 16.859], [7.404, 2.362, 12.36], [8.182, 9.516, 10.906], [7.55, 9.748, 14.007], [5.984, 8.224, 13.978], [7.9, 0.128, 12.67], [0.585, 4.793, 11.591], [4.616, 7.402, 14.115], [5.239, 1.176, 16.962], [8.327, 5.76, 14.068], [1.51, 2.577, 12.61], [0.145, 4.161, 14.138], [0.309, 10.061, 19.221], [3.985, 7.386, 15.607], [-0.078, 1.04, 14.496], [8.514, 10.186, 15.192], [-0.124, 2.808, 19.05], [9.808, 7.204, 12.184], [8.95, 1.207, 14.906], [3.799, 2.853, 12.256]]}, "run_times": ["melt and quench of 2 cells with the learned potential PET-MAD, 64 runs (164 atoms): 2,115 to 5,025 s each on 4 vCPUs (AMD EPYC, Intel Xeon).", "r²SCAN relaxation, 128 runs (164 atoms): 393 to 2,494 s each on 16 vCPUs (AMD EPYC, Intel Xeon).", "HSE06 single point, 4 runs (164 atoms): 397 to 763 s each on 16 vCPUs (AMD EPYC)."]}